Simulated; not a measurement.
{"material": "amorphous Si₅₈Nb₃₀Zr₇Ti₅ oxide", "family": "optical oxide films and glasses", "design": {"base": "Si", "second": "Zr", "second_percent": 7, "third": "Ti", "third_percent": 5, "fourth": "Nb", "fourth_percent": 30}, "nominal_atomic_percent": {"Nb": 9.52, "O": 68.25, "Si": 18.41, "Ti": 1.59, "Zr": 2.22}, "method": "One cell of this glass, which learned potentials quenched from the melt and DFT then relaxed. One cell's values scatter about the glass's. Springs kept the hot anions from pairing. So fast a quench leaves more disorder than a real glass has, and the composition may really crystallise or unmix. VASP then calculated the cells in r²SCAN+rVV10 at one k-point, without spin. A learned potential proposes how the ions follow a strain or a field, and directions in which it slides are pinned. That can leave one cell's modulus a fifth too high. The moduli are Voigt's averages, an upper bound. Neighbours are counted within 1.32 times the cation's usual distance to its three nearest anions, and their means are over the cations. The mean bond length averages each kind of bond's median. The formation energy is from the elements' crystals and molecules, with no correction. The electrons' responses are plain r²SCAN's. The spectrum is of independent electrons on a finer mesh, with the empty bands raised by HSE06's shift. Tauc's line is fitted where α is 30,000 to 200,000 per cm, and no gap is given where it ends well below the cells' lowest transitions. The index is at 633 nm, from ε∞ in a finite field, with that spectrum's dispersion.", "check_against_measurements": {"summary": "Against measurements on dense films and bulk glasses of oxides and oxynitrides, this method's mean error, and its root-mean-square error in a change, were: density 1% low and 5% (45 cases); Young's modulus 18% low and 21% (29 cases); index 1% high and 3% (34 cases); dielectric constant κ 3% low and 37% (76 cases); Tauc gap 13% low and 23% (31 cases, and 1 with no value). Over amorphous materials of all sorts, they were 1% high and 2% for 50 bond lengths, and 1% high and 13% for 53 coordination numbers. No formation energy or thermal conductivity was compared.", "properties": {"density": {"bar": "met", "least_change_taken_as_resolved": "12%"}, "Young's modulus": {"bar": "missed, with an error in a change of 21% (23% among films), against a bar of 11% and 64% for predicting no change", "least_change_taken_as_resolved": "26%"}, "refractive index": {"bar": "missed, with an error in a change of 4.1% among films, against a bar of 3.5% and 19% for predicting no change", "least_change_taken_as_resolved": "7%"}, "dielectric constant κ": {"bar": "missed, with an error in a change of 37% (45% among films), against a bar of 15% and 90% for predicting no change", "least_change_taken_as_resolved": "57%"}, "Tauc gap": {"bar": "missed, with an error in a change of 23%, against a bar of 9% and 39% for predicting no change", "least_change_taken_as_resolved": "26%"}, "mean bond length": {"bar": "missed, with an error in a change of 2.7% among films, against a bar of 2% and 22% for predicting no change", "least_change_taken_as_resolved": "4%"}, "mean coordination number": {"bar": "missed, with an error in a change of 13% (15% among films), against a bar of 10% and 69% for predicting no change", "least_change_taken_as_resolved": "17%"}}}, "atoms_in_the_cell": {"Nb": 10, "O": 69, "Si": 18, "Ti": 2, "Zr": 2}, "density_g_per_cm3": 3.243, "youngs_modulus_gpa": 67.857, "mean_coordination": 4.531, "mean_bond_length_angstrom": 1.779, "formation_energy_ev_per_atom": -2.978, "static_dielectric_constant": 8.221, "refractive_index": 1.779, "tauc_gap_ev": 4.479, "bulk_modulus_gpa": 46.362, "shear_modulus_gpa": 27.012, "electronic_dielectric_constant": 3.061, "hse06_gap_between_levels_at_gamma_ev": 4.433, "failures": [], "structure_from_the_learned_potential": {"cubic_cell_side_angstrom": 11.318, "positions_angstrom": {"Nb": [[8.669, 10.172, 1.679], [4.613, 8.315, 8.29], [8.75, 7.356, 5.012], [0.943, 7.64, 11.202], [5.851, 8.41, 2.207], [2.91, 8.49, 4.024], [0.339, 5.523, 6.335], [10.62, 4.95, 3.523], [6.268, 9.963, 5.481], [5.237, 6.352, 5.199]], "O": [[8.741, 0.61, 2.384], [3.643, 2.634, 6.543], [5.626, 11.073, 4.072], [1.785, 2.369, 8.403], [7.987, 1.697, 8.264], [9.85, 5.04, 1.493], [2.828, 8.945, 8.292], [7.503, 10.676, 8.754], [5.157, 9.662, 6.882], [5.251, 7.043, 6.876], [1.743, 9.231, 0.463], [5.936, 9.937, 0.979], [11.013, 5.283, 8.123], [8.499, 8.468, 0.518], [4.441, 5.1, 11.109], [2.406, 2.502, 1.953], [5.803, 0.832, 10.676], [0.462, 1.408, 6.327], [1.111, 8.601, 3.388], [7.968, 5.779, 11.175], [0.41, 6.171, 4.461], [3.493, 4.924, 2.177], [9.548, 11.002, 7.154], [8.384, 10.895, 11.206], [3.463, 6.713, 4.496], [0.853, 7.682, 9.353], [9.585, 1.324, 4.782], [9.894, 9.483, 9.317], [2.666, 3.755, 4.316], [9.677, 6.489, 6.242], [4.005, 6.689, 9.121], [6.19, 5.16, 9.204], [5.759, 8.839, 9.552], [3.758, 4.111, 8.723], [2.906, 9.466, 5.418], [10.021, 8.681, 4.584], [7.031, 6.337, 4.753], [7.947, 7.204, 9.053], [0.379, 9.468, 7.425], [0.615, 1.783, 3.676], [1.535, 0.017, 1.949], [9.455, 3.152, 2.881], [10.718, 4.031, 10.503], [0.107, 0.368, 8.784], [1.854, 4.471, 6.797], [3.649, 11.097, 0.388], [7.176, 0.14, 6.183], [10.61, 4.147, 5.239], [10.493, 2.757, 8.207], [5.511, 1.093, 1.888], [0.149, 10.774, 4.572], [9.271, 6.433, 3.323], [10.676, 7.257, 0.603], [11.24, 1.962, 1.096], [1.324, 7.146, 6.803], [7.013, 7.055, 1.998], [8.547, 2.542, 0.016], [7.174, 2.001, 3.811], [8.651, 4.563, 8.919], [4.451, 7.27, 1.45], [4.984, 4.502, 5.324], [2.201, 6.369, 0.418], [4.636, 2.141, 4.144], [5.318, 8.354, 4.103], [7.601, 8.708, 5.825], [0.855, 4.46, 2.516], [10.408, 9.77, 2.257], [3.516, 9.577, 2.47], [7.554, 9.41, 2.964]], "Si": [[1.085, 1.558, 2.134], [3.692, 5.928, 0.942], [8.753, 1.829, 3.481], [0.373, 1.722, 7.921], [11.105, 9.474, 3.718], [3.98, 3.235, 5.089], [10.22, 4.16, 8.972], [2.606, 10.316, 1.333], [11.179, 1.012, 4.888], [2.759, 3.417, 7.659], [5.216, 0.086, 0.65], [7.689, 5.69, 9.552], [8.076, 0.272, 7.518], [10.63, 10.382, 8.208], [1.369, 8.305, 7.909], [4.607, 5.238, 9.505], [5.778, 1.253, 3.472], [2.367, 3.919, 2.744]], "Ti": [[10.013, 3.294, 0.733], [8.813, 6.583, 1.218]], "Zr": [[8.024, 9.032, 9.879], [7.666, 1.181, 10.185]]}}, "structure_relaxed_by_dft": {"cubic_cell_side_angstrom": 11.298, "positions_angstrom": {"Nb": [[8.643, 10.161, 1.674], [4.611, 8.314, 8.277], [8.73, 7.349, 5.005], [0.925, 7.624, 11.178], [5.829, 8.415, 2.215], [2.916, 8.467, 4.02], [0.342, 5.491, 6.314], [10.598, 4.936, 3.493], [6.242, 9.94, 5.454], [5.231, 6.331, 5.202]], "O": [[8.707, 0.611, 2.394], [3.625, 2.604, 6.533], [5.616, 11.057, 4.037], [1.79, 2.348, 8.418], [7.983, 1.706, 8.219], [9.816, 5.019, 1.493], [2.822, 8.929, 8.274], [7.492, 10.664, 8.717], [5.147, 9.651, 6.871], [5.249, 7.033, 6.878], [1.755, 9.202, 0.454], [5.948, 9.945, 0.984], [11.005, 5.285, 8.105], [8.452, 8.46, 0.527], [4.43, 5.093, 11.098], [2.404, 2.487, 1.955], [5.811, 0.849, 10.641], [0.465, 1.399, 6.333], [1.122, 8.586, 3.363], [7.947, 5.773, 11.161], [0.404, 6.159, 4.424], [3.482, 4.919, 2.188], [9.533, 10.974, 7.128], [8.368, 10.888, 11.181], [3.465, 6.689, 4.502], [0.848, 7.658, 9.33], [9.562, 1.322, 4.793], [9.87, 9.454, 9.307], [2.631, 3.752, 4.318], [9.659, 6.476, 6.232], [4.003, 6.683, 9.105], [6.184, 5.148, 9.192], [5.754, 8.841, 9.556], [3.768, 4.091, 8.713], [2.899, 9.449, 5.413], [10.014, 8.653, 4.564], [7.024, 6.332, 4.732], [7.935, 7.196, 9.025], [0.378, 9.449, 7.404], [0.608, 1.781, 3.675], [1.547, 11.293, 1.975], [9.452, 3.146, 2.892], [10.737, 4.046, 10.492], [0.09, 0.358, 8.789], [1.858, 4.452, 6.809], [3.649, 11.09, 0.382], [7.161, 0.139, 6.142], [10.625, 4.13, 5.236], [10.483, 2.751, 8.21], [5.506, 1.121, 1.871], [0.151, 10.753, 4.565], [9.252, 6.431, 3.297], [10.632, 7.244, 0.615], [11.222, 1.93, 1.095], [1.33, 7.133, 6.765], [6.977, 7.045, 2.008], [8.558, 2.548, 0.012], [7.151, 2.023, 3.813], [8.65, 4.557, 8.92], [4.429, 7.263, 1.465], [4.966, 4.484, 5.329], [2.182, 6.356, 0.419], [4.6, 2.141, 4.12], [5.294, 8.343, 4.111], [7.59, 8.706, 5.814], [0.842, 4.445, 2.476], [10.385, 9.762, 2.241], [3.543, 9.558, 2.463], [7.542, 9.382, 2.978]], "Si": [[1.088, 1.536, 2.137], [3.676, 5.921, 0.948], [8.73, 1.831, 3.491], [0.379, 1.708, 7.929], [11.094, 9.457, 3.7], [3.953, 3.227, 5.085], [10.219, 4.162, 8.963], [2.616, 10.288, 1.327], [11.158, 1.01, 4.894], [2.762, 3.391, 7.663], [5.217, 0.11, 0.638], [7.68, 5.686, 9.539], [8.062, 0.276, 7.476], [10.604, 10.352, 8.193], [1.37, 8.281, 7.883], [4.602, 5.231, 9.492], [5.759, 1.267, 3.459], [2.355, 3.908, 2.738]], "Ti": [[10.021, 3.289, 0.726], [8.784, 6.58, 1.231]], "Zr": [[7.992, 9.02, 9.861], [7.669, 1.198, 10.142]]}}, "run_times": ["melt and quench on the learned potential PET-MAD-S 1.6, 6 runs (97 to 104 atoms): 5,026 to 5,818 s each on 4 vCPUs (AMD EPYC).", "r²SCAN+rVV10 relaxation in VASP, 6 runs (97 to 104 atoms): 557 to 1,941 s each on 16 vCPUs (AMD EPYC, Intel Xeon).", "r²SCAN response to a field in VASP, 4 runs (97 to 104 atoms): 1,864 to 3,602 s each on 16 vCPUs (AMD EPYC, Intel Xeon).", "r²SCAN response to a field in VASP (again, by damped steps, as the Born charges had missed their sum rule), 2 runs (101 to 104 atoms): 4,448 to 4,746 s each on 16 vCPUs (AMD EPYC).", "r²SCAN+rVV10 force constants in VASP, 4 runs (97 to 104 atoms): 477 to 932 s each on 16 vCPUs (AMD EPYC, Intel Xeon).", "r²SCAN+rVV10 elastic constants in VASP, 5 runs (101 to 104 atoms): 850 to 1,413 s each on 16 vCPUs (AMD EPYC, Intel Xeon).", "HSE06 levels in VASP, 4 runs (97 to 104 atoms): 177 to 315 s each on 16 vCPUs (AMD EPYC, Intel Xeon).", "r²SCAN optical spectrum in VASP, 4 runs (97 to 104 atoms): 668 to 1,045 s each on 16 vCPUs (AMD EPYC).", "r²SCAN+rVV10 elastic constants in VASP, with no result: 825 s on 16 vCPUs (Intel Xeon)."]}